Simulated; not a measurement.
{"film": "amorphous In–Ga–Zn oxide (In:Ga:Zn = 4:1:1)", "defect": "one or two trapped holes", "series": "Trapped holes in amorphous In–Ga–Zn oxide (In:Ga:Zn = 4:1:1), from site to site", "method": "Plane-wave PAW DFT in our DFT code, at the one k-point (¼, ¼, ¼) and at the film's own fixed lattice. r²SCAN found the structures, with the middle of a smooth cutoff at 330 eV in the searches and then at 540 eV. HSE06, DD-PBE0 and HISS are single points at those structures, at 510 eV. DD-PBE0 has 1/ε∞ = 0.257 of exact exchange, by the film's calculated ε∞, and HISS is a double range-separated hybrid. An even number of electrons was relaxed without spin, and then tested for a lower magnetic state in r²SCAN, but not in the hybrids. \"HSE06, relaxed\" is no single point, but has each structure converged again in HSE06. At each charge DFT relaxed starting structures about the site. Where a first round of those gave a form of the wanted sort, with an even number of electrons, a learned potential proposed more. The lowest form of that sort was taken, which needn't be the lowest in the cell. Where hops were searched, it then settled, step by step, into any lower minimum that it reaches with its charge kept, either over less than 0.2 eV or, if that minimum is no hop away, by a way no higher than its lowest hop. The film wasn't annealed about it. No atom comes or goes, and charge 0 is the perfect film. At +2 two O are bonded, as a peroxide. The first starts lay within about 3.5 Å of the chosen O, and were followed wherever they relaxed to. At +1 one hole is trapped, within 4.2 Å of the chosen O, and may lie on other atoms. A single hole counts as trapped if two atoms have at least 0.45 of its spin in r²SCAN, by Hirshfeld's moments. r²SCAN tends to spread a hole, and to distort the film too little about it. It may find none where a hybrid would, and the hybrids' single points may bind one too weakly. That, or a missed form, would make the correlation energy U too low. So a hole was also relaxed in HSE06 directly, with the metals pushed back from one O near the defect, and the spin set there. It began from r²SCAN's lowest minimum, or from the form with no hole, and r²SCAN's starts may include its result. In \"HSE06, relaxed\", levels and comparisons between sites take the lower of the two forms, unless that hole went over 4.2 Å away. Where it's over 0.1 eV the lower, those comparisons leave out the other methods' values that involve this charge, as a film's means always do. They leave out those values in every method where HSE06's hole didn't stay at the defect, and r²SCAN's lies over 0.2 eV above one that spread or went elsewhere. A formation energy has the Fermi level at the same method's conduction edge and has Kumagai and Oba's correction for a charge's images. A level (q/q′) is the Fermi level at which those charges' lowest forms tie. Unless they say otherwise, levels are counted from the same method's conduction edge in the perfect cell, with its atoms at rest, so a positive one is in the band. The valence edge is that cell's highest filled level, and a level under it means that the holes would rather be in the band. Two charges' forms may lie at different places, and what is calculated from both then includes the energy of that move. The edges are from a 2×2×2 mesh through Γ. Electrons that spread over more than a quarter of the atoms are the band's, and give no value. Atoms' charges and spins, lengths and harmonic wavenumbers are r²SCAN's, the last with all but the defect's own atoms held. A free energy adds the ideal gases, those atoms' modes and an O₂'s spin states, less the chosen O's three modes for each O of the film that those atoms include or replace, and no other change in the film's vibrations or edges. To see whether the glass itself had relaxed, each of r²SCAN's forms was undone and relaxed, which can miss a gain. A form one hop away wasn't, and may include one. It's the end of a hop that was recorded, and others may end lower. In, Ga and Zn count as bonded to O, F or N within 2.65, 2.35 and 2.5 Å, and to Cl within 0.35 more. Two anions are bonded within 2.1 Å, or 2.3 with Cl. A metal's count of O leaves out an added O₂. Its bond to O is broken or made if it passes that length by 0.15 Å on both sides. Coordinates are in Å from the middle of the defect's anions, or from the O that has most of a lone hole, as are a form's distances to the chosen site and to other forms. The film's change leaves out any atom that is added or taken out, with its bonds.", "film's_making": "The film is modelled by 7 cubic, periodic and stoichiometric cells of 174 atoms, with no surface and no hydrogen of their own. A learned potential cooled each from a melt, at 10 K/ps from 1,900 to 700 K, at no pressure. 1 more of this film's cells was dropped for beginning to crystallise. r²SCAN relaxed the cells to zero pressure, though a cube keeps a shear stress of about 1 GPa, and aged them: it put a vacancy (neutral, and +2) or a proton at each O, or a hydride beside each metal atom, relaxed, undid that and relaxed again, and kept any form that was over 0.04 eV lower with no O–O or metal–metal bond. A wider search can still find lower ones. A sputtered or ALD film isn't made so, and its structure may differ.", "known_errors": "At 30 sites of ten such defects in three compositions, r²SCAN's search was repeated with up to twice the starts and other random shakes. Of their 55 forms, 51 kept their energy within 0.05 eV. The other four differed by 0.3 to 0.5 eV (20 to 35% of r²SCAN's mean gap), two each way, so a search can miss a lower form. In cells four times as large, relaxed again in r²SCAN at the lower cutoff and with no new search, 55 formation energies moved by 0.13 eV, and 39 levels by 0.12 (root mean squares; both about 9% of that gap). Those of charged added O, of two holes and of two trapped electrons moved by up to 0.5. One lone hole spread further there. At the same structures, 16 r²SCAN levels differed in VASP by 0.04 eV, and 47 formation energies by 0.08 (root mean squares; 3 and 6% of that gap). From each method's conduction edge, 27 two-electron levels of added O, and of N, F or Cl in an O's place, lay on average 0.60 eV higher in r²SCAN than in the RPA with G₀W₀'s edge, and 0.42 higher in HSE06 (20 and 14% of G₀W₀'s gap). DD-PBE0's and HISS's differed from the RPA's by 2 and 4% of it (root mean squares).", "lab_check": "No energy or level of this defect in an amorphous film was compared with a measurement, so those and their trends with composition are unchecked. We found no sound measured energy of a peroxide of In, Ga or Zn. In crystals, the enthalpies of making Li₂O₂, SrO₂ and BaO₂ from their metals' oxides and O₂ were compared with measured ones, at 298 K and with r²SCAN's harmonic modes. HSE06's were too high by 0.29 eV for each added O (a root mean square; 49% of their size), which misses our bar of 0.2 eV, DD-PBE0's by 49%, HISS's by 41% and r²SCAN's by 27%. HSE06's changes between metals were off by 17% of the measured changes, within our bar of 50%. In crystalline β-Ga₂O₃ a spin resonance is put down to a hole that traps itself on one O, though that is disputed. r²SCAN's search found none there, which is a miss. HSE06's direct relaxation was added after that, and so doesn't count, but traps one, with its level 0.14 eV (3% of the gap) over the valence edge. HSE06's gap of amorphous InGaZnO₄ is 21% under measured ones, and DD-PBE0's and HISS's are 8 to 9% over.", "cell": {"atoms": "In48 Ga12 Zn12 O102", "side_Å": 13.17, "film's_density_g/cm³": 6.37}, "site": "cell 5, site 107, an O that was chosen for having the largest share of its cell's highest filled level in r²SCAN", "that_O_in_the_perfect_film": {"its_metals_(and_how_many_O_each_has)": "Zn at 1.98 Å (4 O), In at 2.05 Å (6 O), In at 2.13 Å (5 O)", "Bader_charge_e": -1.3, "electron's_potential_energy_over_the_mean_at_O_eV": 0.83, "atoms_within_3.5_Å_of_it_xyz": "O 0.00 0.00 0.00; Zn 0.89 0.50 -1.70; In -1.98 -0.48 0.23; In 1.78 -0.86 0.78; O 2.46 0.77 -0.50; Zn -0.19 0.76 2.71; O 0.39 2.42 -1.64; O -2.06 0.93 1.96; O 0.83 -0.97 2.72; In 1.60 2.60 0.21; O 1.45 -2.71 -0.17; O -1.69 -2.33 1.17; O -2.86 1.06 -0.88; Zn -1.57 2.27 -1.93; O 1.04 -0.70 -3.14; O 1.08 2.23 2.34"}, "cell's_gap_eV": {"r²SCAN": 1.22, "HSE06": 2.22, "DD-PBE0": 2.98, "HISS": 3.11, "HSE06, relaxed": 2.3}, "calculated_static_permittivity_in_the_correction": 14.0, "charges": [{"charge": "+2", "starting_structures": "50", "it_is": "a peroxide ion", "bonds": ["O–O at 1.500 Å"], "its_anions": [{"atom": "O", "its_metals_(and_how_many_O_each_has)": "Zn at 1.96 Å (4 O), Zn at 2.02 Å (5 O)", "Bader_charge_e": -0.7}, {"atom": "O", "its_metals_(and_how_many_O_each_has)": "Zn at 1.98 Å (5 O), In at 2.19 Å (6 O)", "Bader_charge_e": -0.72}], "from_the_chosen_site_Å": 2.89, "film's_change": {"furthest_move": "O by 2.54 Å", "move_over_0.5_Å": "3 O and 1 Zn", "bonds_broken": "4 In–O and 1 Zn–O", "bonds_made": "1 In–O and 2 Zn–O"}, "atoms_within_3.5_Å_xyz": "O 0.36 -0.03 -0.66; O -0.36 0.03 0.66; Zn -2.15 -0.02 -0.18; Zn 1.52 -1.59 -0.42; Zn 1.16 1.80 -0.98; In 1.23 0.37 2.12; O 1.84 -1.59 1.51; O 2.41 1.61 0.73; O -2.48 1.37 -1.58; O -2.40 -1.47 -1.70; O 0.14 3.33 -0.05; O 0.63 -3.07 -1.23; O -2.74 1.57 1.22; O 0.42 2.04 -2.76", "its_own_atoms'_wavenumbers_cm⁻¹": [853, 505, 463, 303, 202, 171], "formation_energy_eV": {"r²SCAN": 2.21, "HSE06": 2.43, "DD-PBE0": 3.1, "HISS": 3.29, "HSE06, relaxed": 2.46}, "of_which_the_images'_correction_in_r²SCAN_eV": 0.32}, {"charge": "+1", "starting_structures": "11, of which 7 spread the hole over many atoms", "atoms_with_at_least_0.1_of_the_hole's_spin": [{"atom": "O", "its_metals_(and_how_many_O_each_has)": "Zn at 1.95 Å (4 O), In at 2.11 Å (6 O), In at 2.18 Å (5 O)", "Bader_charge_e": -1.14, "spin": 0.29}, {"atom": "O", "its_metals_(and_how_many_O_each_has)": "Zn at 1.96 Å (4 O), In at 2.15 Å (6 O), In at 2.17 Å (5 O), In at 2.25 Å (6 O)", "Bader_charge_e": -1.2, "spin": 0.16, "from_the_first_Å": 2.54}], "from_the_chosen_site_Å": 0.1, "film's_change": {"furthest_move": "O by 0.10 Å"}, "atoms_within_3.5_Å_xyz": "O 0.00 0.00 0.00; Zn 0.88 0.56 -1.65; In -2.05 -0.41 0.29; In 1.81 -0.85 0.86; O 2.37 0.83 -0.40; Zn -0.19 0.84 2.80; O 0.37 2.47 -1.58; O 0.81 -0.89 2.75; O 1.44 -2.65 -0.13; O -1.65 -2.21 1.24; O -2.04 1.02 2.00; In 1.57 2.71 0.29; O -2.86 1.14 -0.84; O 1.03 -0.61 -3.08; Zn -1.60 2.35 -1.89", "formation_energy_eV": {"r²SCAN": 1.33, "HSE06": 1.99, "DD-PBE0": 2.35, "HISS": 2.62, "HSE06, relaxed": 1.69}, "of_which_the_images'_correction_in_r²SCAN_eV": 0.09, "the_hole_as_it_relaxed_in_HSE06_directly,_with_that_method's_lengths_and_spins": {"atoms_with_at_least_0.1_of_the_hole's_spin": [{"atom": "O", "its_metals_(and_how_many_O_each_has)": "Zn at 2.09 Å (4 O), In at 2.18 Å (6 O), In at 2.35 Å (5 O)", "spin": 0.88}], "from_the_chosen_site_Å": 0.5, "from_the_other_charges'_forms_Å": {"+2": 3.0}, "film's_change": {"furthest_move": "O by 0.50 Å"}, "formation_energy_eV": {"HSE06, relaxed": 1.69}}}], "between_the_charges'_forms_in_r²SCAN_Å": {"+2 and +1": 2.9}, "levels_from_the_conduction_edge_eV": {"(+2/0)": {"r²SCAN": -1.1, "HSE06": -1.22, "DD-PBE0": -1.55, "HISS": -1.65, "HSE06, relaxed": -1.23}, "(+2/+1)": {"r²SCAN": -0.88, "HSE06": -0.45, "DD-PBE0": -0.75, "HISS": -0.68, "HSE06, relaxed": -0.78}, "(+1/0)": {"r²SCAN": -1.33, "HSE06": -1.99, "DD-PBE0": -2.35, "HISS": -2.62, "HSE06, relaxed": -1.69}}, "those_levels_over_the_valence_edge_eV": {"(+2/0)": {"r²SCAN": 0.12, "HSE06": 1.01, "DD-PBE0": 1.43, "HISS": 1.46, "HSE06, relaxed": 1.07}, "(+2/+1)": {"r²SCAN": 0.34, "HSE06": 1.78, "DD-PBE0": 2.23, "HISS": 2.43, "HSE06, relaxed": 1.52}, "(+1/0)": {"r²SCAN": -0.11, "HSE06": 0.24, "DD-PBE0": 0.62, "HISS": 0.49, "HSE06, relaxed": 0.61}}, "correlation_energy_U,_the_second_electron's_level_less_the_first's_eV": {"r²SCAN": -0.45, "HSE06": -1.54, "DD-PBE0": -1.61, "HISS": -1.94, "HSE06, relaxed": -0.91}, "notes": ["In r²SCAN the level (+1/0) is under the valence edge, so that charge's holes would rather be in the band."], "note_on_the_runs": "A run of rough relaxations has up to four, with the time of all and the steps of the longest.", "run_times": ["rough r²SCAN relaxations of a search, in our DFT code, 32 runs (174 atoms): 88 to 2,421 s each on 4 vCPUs (AMD EPYC, Intel Xeon).", "relaxations with a learned potential, and not DFT (174 atoms): 7 s on one shared H100.", "r²SCAN relaxation and single point, in our DFT code, 3 runs (174 atoms): 182 to 1,242 s each on 8 vCPUs (AMD EPYC, Intel Xeon).", "single points in HSE06, DD-PBE0, HISS, with the search for lower states, in our DFT code, 2 runs (174 atoms): 42 to 220 s each on one H100.", "HSE06 relaxation and single point, in our DFT code, 3 runs (174 atoms): 24 to 90 s each on one H100.", "r²SCAN force constants by finite differences, in our DFT code, 2 runs (174 atoms): 202 to 994 s each on 8 vCPUs (AMD EPYC, Intel Xeon).", "r²SCAN relaxation and single point, in our DFT code (174 atoms): 18 s on one H200.", "rough r²SCAN relaxations of a search, in our DFT code (174 atoms): 53 s on 8 vCPUs (AMD EPYC).", "single points in HSE06, DD-PBE0, HISS, with the search for lower states, in our DFT code (174 atoms): 40 s on one H200.", "HSE06 relaxation and single point, in our DFT code (174 atoms): 23 s on one H200.", "single points in r²SCAN, HSE06, DD-PBE0, HISS, with the search for lower states, in our DFT code (174 atoms): 136 s on one H200.", "single points in HSE06, with the search for lower states, in our DFT code (174 atoms): 39 s on one H200."]}